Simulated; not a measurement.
{"formula": "CdGeP2", "space_group": "I-42d", "property": "barrier to an ion's migration", "of": {"ion": "Cd", "charge": 2, "mechanism": "interstitial", "path": "the easiest"}, "method": {"name": "r²SCAN in a supercell, on paths from nudged elastic bands in the learned potential PET-MAD", "program": "The DFT code, with UPET 0.3.1 and ASE 3.30 for the paths", "known_error": "For insulators' own interstitials we have compared only four barriers with measurements, and plain r²SCAN was 0.2 to 0.4 eV too low for F in three fluorites, and 0.06 for Ag in AgBr."}, "notes": ["The barrier is the least energy, above the lowest form of one isolated interstitial, at which the hops that were found join into an endless path. The energy to make the interstitial, its binding to other defects, and zero-point motion are left out.", "The supercell has 64 atoms and repeats every 11.5 Å, with the crystal's lattice held. The interstitial is made by adding Cd²⁺, against a uniform background charge, so no polaron goes with it.", "The potential's own values, the hops' lengths and the size corrections come from structures that the learned potential PET-MAD relaxed and DFT didn't. The potential was trained on r²SCAN, and has no notion of charge.", "Each energy has its own size correction, for the strain between the defect and its periodic copies, which the potential finds in a cell of 320 atoms.", "Fixed settings of the search for hops, unless a run says otherwise: BFGS relaxes the defect's forms to 0.015 eV/Å or for 150 steps, whichever comes first. A band starts with 5 to 9 images between its ends, and has springs of 1 eV/Å² and the improved tangent. FIRE moves it to 0.3 eV/Å or for 25 steps, and then, with its top image climbing and looser limits for the others, to 0.04 eV/Å or for 80 steps. A band that passes a resting place is split there. A top image that hasn't settled is then moved on its own, by BFGS. A hop is given up if its ends relax to other places, if over 0.12 eV/Å is left on its top image, or if an atom jumps over 2.2 Å between images. In a larger cell BFGS relaxes each form and saddle to 0.01 eV/Å or for 110 steps, with a saddle kept from moving along its band. Any band still running 120 minutes into the search is stopped, and so is any relaxation at 180 minutes.", "Fixed settings of DFT's correction of a hop: it takes up to 10 quasi-Newton steps, which start from the potential's force constants and move no atom over 0.2 Å. They end once the next is predicted to change the energy by under 0.02 eV, or 0.06 after the last that is allowed, and that change is added. A saddle whose first forces reach 0.15 eV/Å (rms) is also tested by a step off it, if any step is left.", "The remaining notes are on the crystal's structure and ground state.", "The gap in r²SCAN is typically 20 to 30% too narrow, by our tests."], "caution": "Some of these results are doubtful; see the notes after them.", "structure": {"cell": {"a": 5.762, "c": 10.826}, "sites": [["Cd", "4a", 0, 0, 0], ["Ge", "4b", 0, 0, 0.5], ["P", "8d", 0.2836, 0.25, 0.125]], "relaxed_in": "r²SCAN", "starting_structure": "a measured one from the Crystallography Open Database"}, "values": {"barrier_eV": 0.22, "path_crosses_the_crystal": "along a, or along a like direction in a separate row", "hops_calculated_in_DFT": [{"between": "form A and form C", "length_Å": 2.04, "saddle_above_the_lowest_form_eV": 0.22}, {"between": "form A and form B", "atoms_move_by_Å": [1.5, 1.21], "saddle_above_the_lowest_form_eV": 0.22}, {"between": "form A and form B", "atoms_move_by_Å": [2.45, 1.21], "saddle_above_the_lowest_form_eV": 0.25}], "energy_above_the_lowest_form_eV": {"form A": 0.0, "form C": 0.2}, "neighbours_of_the_moving_ion": {"at_the_limiting_saddle": "3 P at 2.48 to 2.63 Å and 1 Ge at 2.91 Å", "nearest_other_atom_there": "Cd at 2.71 Å", "nearest_P_there_had_they_not_moved": "2.35 to 2.60 Å"}, "size_correction_in_the_barrier_eV": 0.01, "by_the_learned_potential_alone": {"barrier_eV": 0.22, "energies_along_the_limiting_hop_without_size_correction_eV": [0.0, 0.04, 0.13, 0.21, 0.18, 0.2, 0.2], "limiting_hop_bows_by_Å": 0.3}}, "ground_state": {"method": "r²SCAN", "program": "dft", "energy_above_hull_meV_per_atom": 0, "magnetic_order": "none"}, "notes_on_the_results": {"notes": ["As the potential relaxes it, without DFT, the interstitial can rest in several forms. Form A is at (0.00, 0.00, 0.22), with 4 P at 2.53 to 2.57 Å and 3 Ge at 3.06 to 3.16 Å. Form B, which is 0.22 eV higher, is a pair of Cd atoms 2.73 Å apart, in place of one on a site of Cd. Form C, which is 0.22 eV higher, is at (0.25, 0.32, 0.38), with 5 P at 2.69 to 2.92 Å, 2 Ge at 2.89 Å and 2 Cd at 2.68 Å.", "For the interstitial, DFT's energy is that of a structure which the potential relaxed and DFT didn't, since DFT's forces on it were already small.", "On the potential's interstitial and saddle, r²SCAN found forces of 0.07 eV/Å (rms). Relaxing the saddle in r²SCAN moved atoms by up to 0.09 Å. That took 1 step for the saddle.", "Joining hops into one network in all three directions takes 0.29 eV, by a calculation that rests partly on structures which only the potential relaxed.", "In the supercell the potential has 0.21 eV for the saddle that limits its own easiest path, and on the same structures, with no atom moved, a second potential, PET-OMat, has 0.22 eV.", "The search follows a limited number of forms and hops, and can miss a lower path. Of 13 candidate hops, 8 were followed to a saddle, and 1 of those proved to be several hops in a row."]}, "run_times": {"this_property": ["The learned potential PET-MAD, relaxations and nudged elastic bands for an interstitial's hops (65 atoms, at least 8 paths, minima and saddles relaxed again with 321 atoms): 5.0 min on 16 vCPUs (Intel Xeon).", "The learned potential PET-MAD, finite-difference Hessian to precondition DFT's steps, 5 runs (65 atoms): 40 to 42 s each on 4 vCPUs (AMD EPYC), summing to 3.5 min.", "r²SCAN single point, 9 runs (65 atoms, 1 k-point, charged cell): 19 to 32 s each on 4 vCPUs (AMD EPYC), summing to 4.0 min.", "Together these used 1.8 vCPU-hours."]}}